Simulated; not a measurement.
{"formula": "Mn3O4", "space_group": "I4_1/amd", "property": "the electronic and static permittivities, Born charges and optical vibrations at Γ", "method": {"name": "the dielectric response, starting from the crystal as relaxed in r²SCAN", "program": "our DFT code", "run_in": "r²SCAN, with HSE06's ε∞", "as_run": ["Our DFT code calculated the vibrations at Γ and the Born charges in r²SCAN, from the forces and the Berry phases with atoms moved, for the relaxed crystal, in its magnetic order and averaged over that order's domains. Perturbation theory here doesn't take that functional with spin, so the electronic permittivity is HSE06's, on the same structure. In our tests HSE06's electronic permittivity was 5% below the measured one in MnO, and 7 to 25% below PBEsol+U's in four oxides."], "by_quantity": ["birefringence: HSE06, on the structure from r²SCAN, of the electrons alone, at long wavelengths; in size", "electronic permittivity: HSE06, on the structure from r²SCAN", "refractive index: HSE06, on the structure from r²SCAN, of the electrons alone, at long wavelengths"], "in_general": "Perturbation theory gives the electronic permittivity and, except in most magnets, the Born charges. Where it can't take the ground state's functional, another stands in. Harmonic vibrations give the ions' part. Against measurements, r²SCAN's electronic permittivity was typically 5% off (HSE06's 2%), at worst 31% high or 66% low, and the top frequency 3%. Across 120 crystals, r²SCAN's static permittivity was typically 4% off below 20, and 21% above. Our DFT code gives the electrons' response and force constants. A repeat uses VASP. Our own scripts take slopes where runs give only forces or Berry phases, impose symmetry and sum rules, find the modes, and apply Gonze and Lee's formulas."}, "notes": ["Our DFT code calculated the vibrations at Γ and the Born charges in r²SCAN, from the forces and the Berry phases with atoms moved, for the relaxed crystal, in its magnetic order and averaged over that order's domains. Perturbation theory here doesn't take that functional with spin, so the electronic permittivity is HSE06's, on the same structure. In our tests HSE06's electronic permittivity was 5% below the measured one in MnO, and 7 to 25% below PBEsol+U's in four oxides."], "structure": {"origin_choice": 2, "cell": {"a": 5.745, "c": 9.432}, "sites": [["Mn", "4a", 0, 0.75, 0.125], ["Mn", "8d", 0, 0, 0.5], ["O", "16h", 0, 0.0269, 0.2569]], "relaxed_in": "r²SCAN", "starting_structure": "a measured one from the Crystallography Open Database"}, "values": {"electronic_permittivity": "4.74 (in HSE06, on the structure from r²SCAN)", "static_permittivity": 11.3, "refractive_index": "2.176 (in HSE06, on the structure from r²SCAN)", "birefringence": "0.29 (in HSE06, on the structure from r²SCAN)", "lowest_optical_vibration_at_Γ_in_cm⁻¹": "120 (in r²SCAN)", "highest_vibration_at_Γ_without_the_longitudinal_shift_in_cm⁻¹": "629 (in r²SCAN)", "highest_vibration_at_Γ_with_the_longitudinal_shift_in_cm⁻¹": 708}, "notes_on_the_results": {"notes": ["Electronic permittivity ε∞, with the ions held: 5.15 in the plane of a and b and 3.91 along c, with a mean of 4.74. Well below the gap and above the vibrations, the mean gives a refractive index of 2.176, and the birefringence is 0.290, with the lower index for a field along c.", "Born charges in e, as means over directions: Mn1 +2.27, Mn2 +3.06 (principal values +2.20, +2.21 and +4.76), O −2.10 (principal values −2.58, −2.09 and −1.62).", "Static permittivity, with the ions free and the cell held: 11.2 in the plane of a and b and 11.7 along c, with a mean of 11.3. Of the 6.59 that the ions add to the mean, 2.54 comes from the vibration at 480 cm⁻¹ (kinetic energy 67% O and 33% Mn), 2.07 from that at 276 cm⁻¹ (71% O and 29% Mn) and 0.54 from that at 232 cm⁻¹ (51% O and 49% Mn). The lowest vibration that adds 0.1 or more is at 120 cm⁻¹ (82% Mn and 18% O), and adds 0.11. The polar vibrations' mean frequency, weighted by what each adds and taken over inverse squares, is 298 cm⁻¹.", "Optical vibrations at Γ, without the longitudinal shift, run from 120 to 629 cm⁻¹, and number 39. The lowest one's kinetic energy is 82% Mn and 18% O, and the highest one's 100% O. With the field that a long polar wave brings, the highest frequency in any direction is 708 cm⁻¹, and that vibration's kinetic energy is 70% O and 30% Mn.", "For comparison, the crystal was relaxed again and calculated wholly in PBEsol, with a U of 3.9 eV on Mn. Its volume there is 2.0% larger. That gives a mean electronic permittivity of 5.70 and a static one of 11.7, with the lowest vibration at 121 cm⁻¹."]}, "run_times": {"this_calculation": ["Our DFT code, r²SCAN finite-difference Γ-point phonons with their ground state (14 atoms, 144 k-points, spin-polarised): 39 min on 16 vCPUs (Intel Xeon).", "Our DFT code, r²SCAN single point with Berry-phase polarisation, 22 runs (14 atoms, 7×7×7 k-mesh, spin-polarised): 94 s to 3.6 min each on 16 vCPUs, summing to 58 min.", "Our DFT code, HSE06 single point (14 atoms, 4×4×4 k-mesh, spin-polarised): 3.3 min on 16 vCPUs (Intel Xeon).", "Our DFT code, HSE06 DFPT permittivity and Born charges with their ground state (14 atoms, 4×4×4 k-mesh, 4×4×4 k-mesh for the field's response in a reduced basis, 3×3×3 k-mesh for the exact exchange in that response, spin-polarised): 31 min on 32 vCPUs (Intel Xeon).", "Our DFT code, PBEsol+U single point, 4 runs (14 atoms, spin-polarised): from 7 s (32 k-points, light settings) to 19 s (4×4×4 k-mesh) on 4 vCPUs (AMD EPYC), summing to 51 s.", "Our DFT code, PBEsol+U single point (14 atoms, 245 k-points, spin-polarised): 15 s on 16 vCPUs (AMD EPYC).", "Our DFT code, PBEsol+U search for the lowest filling of the orbitals, 2 runs (14 atoms, 16 k-points, spin-polarised, light settings): 4 to 6 s each on 4 vCPUs (AMD EPYC).", "Our DFT code, PBEsol+U relaxation (14 atoms, 4×4×4 k-mesh, spin-polarised, 7 steps): 35 s on 16 vCPUs (AMD EPYC).", "Our DFT code, PBEsol+U single point with band energies, 3 runs (14 atoms, 245 k-points, spin-polarised): from 25 s (bands at 137 k-points) to 29 s (bands at 73 k-points) on 16 vCPUs (AMD EPYC), summing to 81 s.", "Our DFT code, PBEsol+U DFPT Γ-point phonons, permittivity and Born charges with their ground state (14 atoms, 144 k-points, 288-point k-mesh for the field's response in a reduced basis, spin-polarised): 22 min on 16 vCPUs (AMD EPYC).", "Together these used 50 vCPU-hours."]}}